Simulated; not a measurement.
{"formula": "MgCu4Al3", "space_group": "P4/mmm", "property": "Bader charges", "method": {"name": "r²SCAN, with Bader's analysis of the density", "program": "our DFT code", "known_error": "In our tests on over 100 crystals, our DFT code's and VASP's mean charges of an element differed by 0.01 e in the median, and by about 0.3 e at most, in perchlorates, where our DFT code's match a calculation with all the electrons."}, "notes": ["Sites are numbered by element in the order of the structure's list, and are given only where an element's atoms differ by 0.05 e or more.", "A Bader charge is not an oxidation state: in a salt it's usually smaller, and in an alloy it also counts how the atoms share the space.", "Our own script averages the atoms' charges, and gives any maximum of the density on a bond between two like atoms of a non-metal or metalloid to those atoms.", "Electrons between the atoms, as in an electride, count as an atom's unless the density has a maximum there."], "structure": {"cell": {"a": 4.195, "c": 6.061}, "sites": [["Mg", "1a", 0, 0, 0], ["Cu", "4i", 0, 0.5, 0.2608], ["Al", "1b", 0, 0, 0.5], ["Al", "1c", 0.5, 0.5, 0], ["Al", "1d", 0.5, 0.5, 0.5]], "relaxed_in": "r²SCAN", "starting_structure": "a calculated one from the Alexandria database"}, "values": {"mean_charges_e": {"Mg": 1.6, "Cu": -1.4, "Al": 1.33}, "charges_of_unlike_sites_e": {"Al1": 1.41, "Al2": 1.02, "Al3": 1.56}, "mean_basin_volumes_Å3": {"Mg": 5.2, "Cu": 18.6, "Al": 9.0}}, "ground_state": {"method": "r²SCAN", "program": "our DFT code", "energy_above_hull_meV_per_atom": 58, "magnetic_order": "none"}, "notes_on_the_results": {"notes": ["The remaining notes are on the crystal's structure and ground state.", "The crystal's relaxation began in space group Pmma with 16 atoms in the primitive cell, and ended within 0.03 Å of the higher symmetry of space group P4/mmm."]}, "run_times": {"this_property": ["Our DFT code, r²SCAN single point with Bader charges (8 atoms, 810 k-points): 27 s on 4 vCPUs (Intel Xeon)."]}}